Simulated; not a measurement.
{"formula": "ZnPt3O6", "space_group": "Cmmm", "property": "Seebeck coefficient against doping and temperature", "of": {"carriers": "electrons"}, "method": {"name": "Boltzmann equation at a constant relaxation time, on HSE06's bands with spin–orbit coupling, as our own script fitted them to its levels and r²SCAN's", "program": "The DFT code and BoltzTraP2 26.3.1", "known_error": "In our tests on 16 doped crystals with gaps under 1 eV in r²SCAN, it missed 66 measured coefficients by 20 μV/K in the median, and nine in ten by under 70."}, "notes": ["BoltzTraP2 interpolated the bands from 495 k-points that symmetry leaves distinct, and misses further points near the edges by about 1 meV.", "Each mass is that of one parabolic band with as many electrons and the same conductivity or Seebeck coefficient. Those are of the electrons alone, and count the undoped crystal's own among them.", "The values without an axis are for grains of all orientations side by side.", "While one sign of carrier conducts, the coefficient depends on how the relaxation time changes with energy, and not on its length. The second set of values has scattering in proportion to the density of states, which in doped crystals missed measurements by more, nearly always falling short, and sometimes had the wrong sign.", "Doping only moves the Fermi level in the static crystal's bands, which is crude at 10²¹ per cm³. Phonon drag and polarons are left out, and whether the crystal can be so doped or so heated isn't calculated.", "The remaining notes are on the crystal's structure and ground state.", "The gap of an oxide of Zn, Cd, In or tetravalent Sn in r²SCAN is often half the real one."], "caution": "Some of these results are doubtful; see the notes after them.", "structure": {"cell": {"a": 7.112, "b": 9.937, "c": 3.173}, "sites": [["Zn", "2a", 0, 0, 0], ["Pt", "2b", 0.5, 0, 0], ["Pt", "4f", 0.25, 0.25, 0.5], ["O", "4j", 0, 0.1493, 0.5], ["O", "8p", 0.211, 0.3722, 0]], "relaxed_in": "r²SCAN", "starting_structure": "a calculated one from the Materials Project"}, "values": {"net_doping_per_cm3": [1e+18, 1e+19, 1e+20, 1e+21], "seebeck_coefficient_microvolt_per_K": {"300 K": [-464, -273, -149, -99], "600 K": [-670, -474, -295, -160], "900 K": [-350, -561, -374, -200]}, "seebeck_coefficient_with_scattering_by_density_of_states_microvolt_per_K": {"300 K": [-392, -196, -16, 25], "600 K": [-518, -321, -132, -9], "900 K": [-358, -406, -216, -64]}, "seebeck_coefficient_by_axis_microvolt_per_K": {"a": {"300 K": [-469, -277, -149, -97], "600 K": [-668, -472, -291, -153], "900 K": [-745, -560, -367, -192]}, "b": {"300 K": [-467, -275, -141, -71], "600 K": [-644, -447, -265, -126], "900 K": [-717, -532, -338, -165]}, "c": {"300 K": [-454, -266, -166, -134], "600 K": [-708, -513, -337, -196], "900 K": [-17, -588, -413, -232]}}, "conductivity_over_relaxation_time_1e18_per_ohm_m_s": {"300 K": [0.043, 0.42, 3.2, 17], "600 K": [0.023, 0.23, 2.1, 15], "900 K": [0.025, 0.16, 1.6, 14]}, "conductivity_over_relaxation_time_by_axis_1e18_per_ohm_m_s": {"a": {"300 K": [0.033, 0.33, 2.6, 14], "600 K": [0.018, 0.18, 1.6, 12], "900 K": [0.014, 0.12, 1.2, 10]}, "b": {"300 K": [0.06, 0.6, 4.7, 20], "600 K": [0.029, 0.29, 2.6, 16], "900 K": [0.02, 0.18, 1.7, 13]}, "c": {"300 K": [0.036, 0.35, 2.5, 17], "600 K": [0.021, 0.21, 2.0, 18], "900 K": [0.039, 0.19, 1.8, 17]}}, "undoped_seebeck_coefficient_microvolt_per_K": {"600 K": 356, "900 K": 339}, "undoped_seebeck_coefficient_with_scattering_by_density_of_states_microvolt_per_K": {"600 K": -338, "900 K": 218}, "undoped_seebeck_coefficient_by_axis_microvolt_per_K": {"a": {"600 K": -1098, "900 K": -824}, "b": {"600 K": -1083, "900 K": -798}, "c": {"600 K": 824, "900 K": 585}}, "undoped_conductivity_over_relaxation_time_1e18_per_ohm_m_s": {"600 K": 0.00034, "900 K": 0.023}, "undoped_conductivity_over_relaxation_time_by_axis_1e18_per_ohm_m_s": {"a": {"600 K": 9.4e-05, "900 K": 0.0051}, "b": {"600 K": 0.00015, "900 K": 0.0073}, "c": {"600 K": 0.00076, "900 K": 0.058}}, "undoped_carriers_of_each_sign_per_cm3": {"600 K": 5200000000000000.0, "900 K": 4.1e+17}, "fermi_level_above_the_conduction_band_bottom_eV": {"300 K": [-0.07, -0.01, 0.08, 0.18], "600 K": [-0.24, -0.12, 0.0, 0.15], "900 K": [-0.44, -0.28, -0.1, 0.1]}, "conductivity_mass_in_electron_masses": {"300 K": [0.65, 0.66, 0.87, 1.7], "600 K": [1.2, 1.3, 1.4, 1.9], "900 K": [1.7, 1.7, 1.8, 2.1]}, "seebeck_mass_in_electron_masses": {"300 K": [0.8, 0.82, 1.3, 3.6], "600 K": [2.0, 2.0, 2.3, 3.4], "900 K": [2.7, 2.8, 2.8, 3.2]}, "highest_power_factor_over_relaxation_time_1e10_W_per_m_K2_s": {"300 K": 17, "600 K": 39, "900 K": 54}, "doping_at_that_power_factor_per_cm3": {"300 K": 1e+21, "600 K": 1e+21, "900 K": 1e+21}, "seebeck_coefficient_at_that_power_factor_microvolt_per_K": {"300 K": -99, "600 K": -160, "900 K": -200}, "with_a_coefficient_of_at_least_100_microvolt_per_K": {"highest_power_factor_over_relaxation_time_1e10_W_per_m_K2_s": {"300 K": 17}, "doping_at_that_power_factor_per_cm3": {"300 K": 1e+21}, "seebeck_coefficient_at_that_power_factor_microvolt_per_K": {"300 K": -100}}, "gap_of_these_bands_eV": 1.12}, "ground_state": {"method": "r²SCAN", "program": "dft", "energy_above_hull_meV_per_atom": 0, "magnetic_order": "none"}, "notes_on_the_results": {"notes": ["The bands are r²SCAN's, corrected by a fit to HSE06's own levels at 58 k-points. Near the edges the fit misses a point that is left out of it by about 19 meV, on average.", "The bands have a gap of 1.12 eV, against a gap of 0.48 eV in r²SCAN with spin–orbit coupling.", "Within 0.3 eV of their bottom, the conduction bands have minima at the zone-boundary point k = (0, 0, 0.5) (one valley) and at a point near k = (0, 1, 0.37) (2 valleys, 0.11 eV higher). Here k is in the reciprocal axes of the conventional cell. Valleys with a barrier of under 15 meV between them count as one.", "The undoped crystal's own electrons and holes change the coefficient by 10 μV/K or more up to 10¹⁸ per cm³ at 900 K, and the second set's often at heavier doping and lower temperature too. Those values hang on the gap, and on giving electrons and holes the same relaxation time.", "The undoped values hang on the gap, and the coefficient above all on the assumption that electrons and holes have the same relaxation time. At 600 K the two sets disagree even in its sign, so the bands alone don't settle it. At 600 K they hold only for a perfect crystal, since a real one's defects can outnumber so few carriers. At 600 K the coefficient can be tens of μV/K off, since the sums count no state over 18 kT from the Fermi level. At 300 K the gap is too wide for the sums to give them.", "The highest power factor is sought among the dopings of 10¹⁷ to 10²¹ per cm³ that give the coefficient the carriers' own sign, and leave the Fermi level within 0.5 eV of the gap. At 300, 600 and 900 K it is still rising at one of those limits. At 300 K its coefficient is under 100 μV/K in size, so the carriers' own conduction of heat would leave a poor thermoelectric."]}, "run_times": {"this_property": ["r²SCAN+SOC single point with band energies, 9 runs (10 atoms, 150 k-points): from 9 s (bands at 25 k-points) to 25 s (bands at 127 k-points) on 16 vCPUs (AMD EPYC), summing to 2.2 min.", "Gaussian-process model of a hybrid's correction to the bands, 4 runs: 1 to 2 s each on 4 vCPUs (Intel Xeon), summing to 5 s.", "HSE06+SOC single point with band energies, 3 runs (10 atoms, 54 k-points, light settings): from 72 s (bands at 12 k-points) to 88 s (bands at 18 k-points) on 16 vCPUs (AMD EPYC), summing to 3.9 min.", "BoltzTraP2, band interpolation and Boltzmann transport (10 atoms, 4 bands, 495 irreducible k-points): 20 s on 4 vCPUs (Intel Xeon).", "BoltzTraP2, band interpolation and search for valleys (10 atoms, 4 bands, 495 irreducible k-points): 19 s on 4 vCPUs (Intel Xeon).", "Together these used 1.7 vCPU-hours."]}}